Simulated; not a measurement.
{"material": "LaSi on c-BN(110)", "family": "contacts to nitride semiconductors", "design": {"semiconductor": "c-BN", "face": "(110)", "contact": "LaSi"}, "name": "LaSi on c-BN(110)", "semiconductor": "c-BN", "semiconductor_face": "(110)", "contact": "LaSi", "contact_structure": "FeB type", "contact_space_group": "Pnma", "spin": "none, so any magnetic order is left out", "terminating_element": null, "segregated_element": null, "method": "Periodic cells of alternating semiconductor and contact, each with two interfaces and its own orientation of the contact, which takes the strain. The learned potential PET-MAD chose each cell's endings and arrangement. Our DFT code then relaxed all but the semiconductor's middle in r²SCAN (PAW, 480 eV). A barrier joins r²SCAN's Fermi level to the bulk's HSE06 band edges through the electrostatic potential in that middle, with spin–orbit coupling in the valence edge. It and the interface energy are means of the cell's two interfaces. The interface energy is against the bulk semiconductor and the strained contact, whose strain energy is the learned potential's, at the chemical potentials given, which are in the middle of any range that is left free, and against the pure element for any added atoms. That with no reservoir has each cell at the potentials that favour it least, of those that the two crystals allow. A relaxation has settled once its forces are under 0.12 eV/Å and the next step promises under 0.03 eV, or once they are under 0.35 eV/Å and two steps have gained under 0.03 eV.", "check_against_measurements": {"summary": "This method failed its comparison with measurements on such contacts. Against published electron barriers of 13 contacts on GaN and AlN, it was 1.16 eV off (root mean square), though studies of n-type and p-type layers differ by more than that among themselves. Within one study, the difference between two contacts was 1.00 eV off, which is worse than the 0.42 eV of predicting none. AlGaN₂, BN, most compounds and interface energies are unchecked. That comparison came before the search was made to favour stoichiometric faces, and a rerun of most of its cases was still worse than predicting none. The calculated gaps of GaN and AlN are 3.15 and 5.61 eV, against a measured 3.43 (Liu et al., MRS Proceedings) and 6.02 (Physical Review B 82, 075208, 2010). So these values are this method's, and aren't known to be a real contact's.", "properties": {}}, "notes": ["with one cell, the barrier is that of the arrangement found, and another search could give a different one", "every interface is clean and at 0 K; the search lets the outer 3 to 4 Å of each crystal mix, which for a reactive metal can take up most or all of the contact, as that may be only 11 Å thick", "the search is short and can miss the lowest arrangement, and the barriers have no image lowering or band bending", "the k-mesh is shifted to leave out the zone's centre, so states at a band's very edge aren't sampled; a negative barrier means that the Fermi level lies in the band, and its size is rough", "VASP supplied the band edges' small steps from the k-mesh to the true extrema, and the spin–orbit shift", "in choosing the cells, any more or less N than a stoichiometric face has was priced at whichever end of the semiconductor's range of chemical potentials favours it least"], "caution": "Some of these results are doubtful; see the notes after them.", "electron_barrier_eV": 2.09, "hole_barrier_eV": 3.69, "hse06_band_gap_eV": 5.78, "interface_energy_J_per_m2": 3.32, "interface_energy_with_no_reservoir_J_per_m2": 3.55, "values_are": "means over the cells", "cells_without_a_result": 0, "barrier_standard_error_eV": 0.27, "barrier_standard_error_is": "from the 0.27 eV by which such a contact's cells usually scatter", "chemical_potentials_against_the_elements_eV": {"B": -1.32, "N": -1.32, "La": -0.8, "Si": -0.8}, "cells": [{"contact_face": "(010)", "contact_strains_percent": [4.2, 3.1], "area_angstrom2": 55.4, "formula": "B90La14N90Si12", "electron_barrier_eV": 2.09, "hole_barrier_eV": 3.69, "interface_energy_J_per_m2": 3.32, "k_mesh": [4, 4, 1], "largest_force_eV_per_angstrom": 0.383, "relaxation_settled": false, "thickest_mixed_layer_angstrom": 0.0, "contact_atoms": 26, "contact_atoms_over_3.6_angstrom_from_the_semiconductors": 20, "structure_from_the_learned_potential": {"lattice_angstrom": [[5.11, 3.613, 0.0], [-5.11, 7.227, 0.0], [2.548, -0.004, 34.8]], "species": ["Si", "La", "La", "Si", "Si", "La", "La", "N", "N", "N", "N", "N", "N", "B", "B", "B", "B", "B", "B", "N", "N", "N", "N", "N", "B", "B", "N", "B", "B", "B", "B", "N", "N", "N", "N", "N", "N", "B", "B", "B", "B", "B", "B", "N", "N", "N", "N", "B", "N", "N", "B", "B", "B", "B", "B", "N", "N", "N", "N", "N", "N", "B", "B", "B", "B", "B", "B", "N", "N", "N", "N", "N", "N", "B", "B", "B", "B", "B", "B", "N", "N", "N", "N", "N", "N", "B", "B", "B", "B", "B", "B", "N", "N", "N", "N", "N", "N", "B", "B", "B", "B", "B", "B", "N", "N", "N", "N", "N", "N", "B", "B", "B", "B", "B", "B", "N", "N", "N", "N", "N", "N", "B", "B", "B", "B", "B", "B", "N", "B", "B", "B", "B", "B", "B", "N", "N", "N", "N", "N", "B", "B", "B", "N", "B", "B", "N", "N", "N", "N", "B", "N", "B", "B", "B", "B", "B", "B", "N", "N", "N", "N", "N", "N", "B", "N", "B", "B", "B", "B", "B", "N", "N", "N", "N", "N", "B", "B", "B", "B", "B", "B", "N", "N", "N", "N", "N", "N", "La", "La", "Si", "Si", "La", "Si", "La", "La", "La", "Si", "Si", "Si", "Si", "La", "La", "La", "La", "Si", "Si"], "cartesian_positions_angstrom": [[1.562, 2.993, -12.929], [4.905, 3.75, -12.929], [-1.44, 4.752, -12.776], [0.385, 7.533, -12.698], [0.026, 2.648, -11.162], [-2.428, 8.437, -10.704], [2.059, 5.099, -10.674], [-3.803, 8.002, -8.35], [3.82, 4.415, -8.345], [-1.289, 8.004, -8.349], [1.28, 8.021, -8.326], [1.286, 4.448, -8.311], [-1.278, 4.449, -8.295], [-0.01, 3.762, -8.119], [2.558, 3.725, -8.09], [0.003, 0.142, -8.105], [0.012, 7.363, -8.076], [-2.545, 3.777, -8.055], [-2.553, 7.324, -8.032], [0.002, 2.659, -7.098], [-0.002, 9.881, -7.084], [2.557, 6.273, -7.056], [2.553, 2.65, -7.067], [0.002, 6.279, -7.051], [1.276, 1.786, -7.036], [-1.278, 1.787, -7.042], [-2.554, 6.256, -7.035], [1.277, 8.994, -7.04], [-1.27, 5.389, -7.03], [-1.281, 9.01, -7.029], [1.279, 5.402, -7.016], [1.277, 0.883, -5.756], [3.828, 4.49, -5.761], [1.274, 4.494, -5.75], [-1.279, 8.11, -5.756], [-1.275, 4.497, -5.744], [1.282, 8.106, -5.751], [0.003, 7.217, -5.713], [-0.003, 3.598, -5.727], [0.0, -0.011, -5.724], [-2.548, 3.596, -5.711], [2.55, 3.597, -5.718], [-2.555, 7.207, -5.708], [-0.004, 9.924, -4.481], [-0.0, 2.697, -4.482], [2.559, 6.305, -4.472], [0.002, 6.31, -4.475], [-1.274, 1.794, -4.463], [2.555, 2.697, -4.475], [-2.56, 6.307, -4.47], [1.276, 1.8, -4.458], [-1.274, 5.411, -4.455], [-1.279, 9.023, -4.46], [1.279, 5.411, -4.456], [-3.837, 5.406, -4.461], [1.278, 8.13, -3.194], [1.278, 0.903, -3.194], [3.832, 4.517, -3.194], [-1.278, 4.517, -3.194], [-1.278, 8.13, -3.194], [1.278, 4.517, -3.194], [-2.555, 7.227, -3.194], [2.555, 3.613, -3.194], [0.0, 3.613, -3.194], [0.0, 7.227, -3.194], [-5.11, 7.227, -3.194], [-2.555, 3.613, -3.194], [-2.555, 6.323, -1.916], [2.555, 2.71, -1.916], [0.0, 2.71, -1.916], [0.0, 6.323, -1.916], [0.0, 9.936, -1.916], [2.555, 6.323, -1.916], [-1.278, 9.033, -1.916], [-1.278, 1.807, -1.916], [1.278, 5.42, -1.916], [-3.832, 5.42, -1.916], [1.278, 1.807, -1.916], [-1.278, 5.42, -1.916], [-1.278, 8.13, -0.639], [3.832, 4.517, -0.639], [1.278, 4.517, -0.639], [1.278, 8.13, -0.639], [1.278, 0.903, -0.639], [-1.278, 4.517, -0.639], [-5.11, 7.227, -0.639], [0.0, 3.613, -0.639], [-2.555, 3.613, -0.639], [-2.555, 7.227, -0.639], [2.555, 3.613, -0.639], [0.0, 7.227, -0.639], [0.0, 9.936, 0.639], [0.0, 2.71, 0.639], [2.555, 6.323, 0.639], [-2.555, 6.323, 0.639], [2.555, 2.71, 0.639], [0.0, 6.323, 0.639], [1.278, 1.807, 0.639], [1.278, 5.42, 0.639], [-1.278, 5.42, 0.639], [-1.278, 9.033, 0.639], [-1.278, 1.807, 0.639], [-3.832, 5.42, 0.639], [1.278, 0.903, 1.916], [1.278, 4.517, 1.916], [-1.278, 4.517, 1.916], [-1.278, 8.13, 1.916], [3.832, 4.517, 1.916], [1.278, 8.13, 1.916], [2.555, 3.613, 1.916], [-2.555, 3.613, 1.916], [0.0, 7.227, 1.916], [-5.11, 7.227, 1.916], [0.0, 3.613, 1.916], [-2.555, 7.227, 1.916], [2.555, 2.71, 3.194], [2.555, 6.323, 3.194], [0.0, 6.323, 3.194], [0.0, 9.936, 3.194], [0.0, 2.71, 3.194], [-2.555, 6.323, 3.194], [-1.278, 1.807, 3.194], [-1.278, 5.42, 3.194], [-3.832, 5.42, 3.194], [1.278, 1.807, 3.194], [1.278, 5.42, 3.194], [-1.278, 9.033, 3.194], [1.278, 4.505, 4.466], [-0.001, 7.222, 4.456], [0.005, 0.0, 4.453], [2.558, 3.612, 4.455], [-2.55, 7.224, 4.458], [0.0, 3.608, 4.456], [-2.554, 3.609, 4.457], [1.277, 8.12, 4.473], [3.835, 4.508, 4.47], [-1.278, 4.507, 4.469], [-1.277, 8.125, 4.474], [1.283, 0.897, 4.476], [1.279, 5.408, 5.725], [-1.278, 1.802, 5.726], [-3.834, 5.414, 5.732], [-0.001, 6.309, 5.737], [-1.279, 5.412, 5.731], [-1.275, 9.028, 5.736], [-2.558, 6.313, 5.749], [0.002, 9.93, 5.742], [0.001, 2.697, 5.744], [2.551, 6.31, 5.743], [1.283, 1.804, 5.736], [2.561, 2.701, 5.747], [-0.005, 7.21, 6.973], [0.005, 3.607, 6.979], [-0.005, -0.006, 6.984], [-2.552, 3.601, 6.984], [-2.565, 7.221, 6.991], [2.56, 3.604, 6.991], [1.284, 4.497, 7.013], [3.832, 4.505, 7.018], [1.275, 8.106, 7.021], [-1.28, 4.497, 7.018], [-1.284, 8.107, 7.031], [1.27, 0.891, 7.034], [-1.277, 1.789, 8.288], [-0.004, 6.254, 8.302], [1.273, 9.009, 8.295], [1.282, 5.387, 8.299], [1.274, 1.786, 8.322], [-1.286, 5.383, 8.311], [-1.277, 9.01, 8.309], [2.552, 6.276, 8.325], [0.003, 2.662, 8.322], [-0.004, 9.878, 8.332], [-2.561, 6.272, 8.352], [2.557, 2.656, 8.36], [-0.004, 7.331, 9.293], [0.002, 3.78, 9.323], [-2.545, 3.749, 9.348], [0.0, 0.119, 9.356], [-2.559, 7.372, 9.374], [2.545, 3.761, 9.383], [1.274, 4.446, 9.562], [3.837, 4.454, 9.588], [-1.28, 4.416, 9.598], [1.264, 8.007, 9.619], [-3.846, 8.037, 9.627], [-1.254, 8.006, 9.622], [-0.492, 1.486, 11.959], [0.134, 8.439, 11.986], [2.581, 2.647, 12.451], [-2.173, 3.914, 13.98], [1.111, 4.756, 14.058], [4.124, 2.991, 14.207], [-2.757, 7.353, 14.209], [0.541, 8.119, 16.024], [-0.724, 1.9, 16.037], [2.634, 2.678, 16.111], [-1.363, 5.138, 16.013], [4.126, 2.984, 18.037], [-2.151, 3.934, 18.04], [-2.722, 7.347, 18.044], [1.096, 4.677, 18.044], [0.538, 8.123, 20.059], [-0.728, 1.897, 20.042], [2.629, 2.675, 19.962], [-1.362, 5.141, 20.065]]}, "structure_relaxed_in_r2scan": {"lattice_angstrom": [[5.11, 3.613, 0.0], [-5.11, 7.227, 0.0], [2.548, -0.05, 34.203]], "species": ["Si", "La", "La", "Si", "Si", "La", "La", "N", "N", "N", "N", "N", "N", "B", "B", "B", "B", "B", "B", "N", "N", "N", "N", "N", "B", "B", "N", "B", "B", "B", "B", "N", "N", "N", "N", "N", "N", "B", "B", "B", "B", "B", "B", "N", "N", "N", "N", "B", "N", "N", "B", "B", "B", "B", "B", "N", "N", "N", "N", "N", "N", "B", "B", "B", "B", "B", "B", "N", "N", "N", "N", "N", "N", "B", "B", "B", "B", "B", "B", "N", "N", "N", "N", "N", "N", "B", "B", "B", "B", "B", "B", "N", "N", "N", "N", "N", "N", "B", "B", "B", "B", "B", "B", "N", "N", "N", "N", "N", "N", "B", "B", "B", "B", "B", "B", "N", "N", "N", "N", "N", "N", "B", "B", "B", "B", "B", "B", "N", "B", "B", "B", "B", "B", "B", "N", "N", "N", "N", "N", "B", "B", "B", "N", "B", "B", "N", "N", "N", "N", "B", "N", "B", "B", "B", "B", "B", "B", "N", "N", "N", "N", "N", "N", "B", "N", "B", "B", "B", "B", "B", "N", "N", "N", "N", "N", "B", "B", "B", "B", "B", "B", "N", "N", "N", "N", "N", "N", "La", "La", "Si", "Si", "La", "Si", "La", "La", "La", "Si", "Si", "Si", "Si", "La", "La", "La", "La", "Si", "Si"], "cartesian_positions_angstrom": [[1.366, 3.366, -12.578], [4.764, 4.094, -12.661], [-1.548, 5.096, -12.421], [0.258, 8.011, -12.459], [-0.072, 2.888, -10.665], [-2.42, 8.775, -10.473], [2.132, 5.343, -10.396], [-3.791, 8.038, -8.312], [3.851, 4.486, -8.31], [-1.285, 8.042, -8.274], [1.258, 8.088, -8.281], [1.286, 4.537, -8.268], [-1.309, 4.526, -8.306], [0.004, 3.754, -8.392], [2.562, 3.673, -8.307], [-0.001, 0.199, -8.109], [0.011, 7.396, -8.036], [-2.55, 3.853, -8.037], [-2.553, 7.357, -7.984], [0.012, 2.72, -7.09], [-0.01, 9.945, -7.054], [2.568, 6.327, -7.042], [2.554, 2.704, -7.043], [0.002, 6.312, -7.022], [1.279, 1.851, -7.064], [-1.256, 1.831, -7.092], [-2.559, 6.29, -6.994], [1.258, 9.054, -7.04], [-1.267, 5.414, -7.056], [-1.293, 9.068, -7.035], [1.291, 5.419, -7.056], [1.277, 0.914, -5.749], [3.833, 4.535, -5.754], [1.288, 4.526, -5.749], [-1.28, 8.137, -5.737], [-1.268, 4.52, -5.75], [1.276, 8.135, -5.738], [0.001, 7.235, -5.716], [0.014, 3.621, -5.771], [-0.01, 0.032, -5.726], [-2.541, 3.625, -5.724], [2.558, 3.628, -5.754], [-2.562, 7.239, -5.704], [-0.003, 9.944, -4.477], [0.006, 2.708, -4.481], [2.56, 6.321, -4.474], [0.002, 6.321, -4.469], [-1.27, 1.809, -4.475], [2.557, 2.712, -4.474], [-2.556, 6.318, -4.465], [1.278, 1.814, -4.47], [-1.27, 5.412, -4.471], [-1.28, 9.042, -4.464], [1.284, 5.415, -4.472], [-3.84, 5.421, -4.465], [1.278, 8.13, -3.194], [1.278, 0.903, -3.194], [3.832, 4.517, -3.194], [-1.278, 4.517, -3.194], [-1.278, 8.13, -3.194], [1.278, 4.517, -3.194], [-2.555, 7.227, -3.194], [2.555, 3.613, -3.194], [0.0, 3.613, -3.194], [0.0, 7.227, -3.194], [-5.11, 7.227, -3.194], [-2.555, 3.613, -3.194], [-2.555, 6.323, -1.916], [2.555, 2.71, -1.916], [0.0, 2.71, -1.916], [0.0, 6.323, -1.916], [0.0, 9.936, -1.916], [2.555, 6.323, -1.916], [-1.278, 9.033, -1.916], [-1.278, 1.807, -1.916], [1.278, 5.42, -1.916], [-3.832, 5.42, -1.916], [1.278, 1.807, -1.916], [-1.278, 5.42, -1.916], [-1.278, 8.13, -0.639], [3.832, 4.517, -0.639], [1.278, 4.517, -0.639], [1.278, 8.13, -0.639], [1.278, 0.903, -0.639], [-1.278, 4.517, -0.639], [-5.11, 7.227, -0.639], [0.0, 3.613, -0.639], [-2.555, 3.613, -0.639], [-2.555, 7.227, -0.639], [2.555, 3.613, -0.639], [0.0, 7.227, -0.639], [0.0, 9.936, 0.639], [0.0, 2.71, 0.639], [2.555, 6.323, 0.639], [-2.555, 6.323, 0.639], [2.555, 2.71, 0.639], [0.0, 6.323, 0.639], [1.278, 1.807, 0.639], [1.278, 5.42, 0.639], [-1.278, 5.42, 0.639], [-1.278, 9.033, 0.639], [-1.278, 1.807, 0.639], [-3.832, 5.42, 0.639], [1.278, 0.903, 1.916], [1.278, 4.517, 1.916], [-1.278, 4.517, 1.916], [-1.278, 8.13, 1.916], [3.832, 4.517, 1.916], [1.278, 8.13, 1.916], [2.555, 3.613, 1.916], [-2.555, 3.613, 1.916], [0.0, 7.227, 1.916], [-5.11, 7.227, 1.916], [0.0, 3.613, 1.916], [-2.555, 7.227, 1.916], [2.555, 2.71, 3.194], [2.555, 6.323, 3.194], [0.0, 6.323, 3.194], [0.0, 9.936, 3.194], [0.0, 2.71, 3.194], [-2.555, 6.323, 3.194], [-1.278, 1.807, 3.194], [-1.278, 5.42, 3.194], [-3.832, 5.42, 3.194], [1.278, 1.807, 3.194], [1.278, 5.42, 3.194], [-1.278, 9.033, 3.194], [1.286, 4.512, 4.465], [-0.002, 7.228, 4.462], [-0.0, 0.003, 4.47], [2.561, 3.611, 4.474], [-2.556, 7.231, 4.466], [0.007, 3.614, 4.466], [-2.555, 3.612, 4.464], [1.277, 8.128, 4.466], [3.834, 4.515, 4.468], [-1.276, 4.51, 4.462], [-1.278, 8.131, 4.47], [1.278, 0.903, 4.469], [1.281, 5.41, 5.739], [-1.273, 1.801, 5.745], [-3.834, 5.428, 5.735], [-0.0, 6.321, 5.736], [-1.279, 5.418, 5.732], [-1.275, 9.047, 5.744], [-2.553, 6.325, 5.746], [0.006, 9.943, 5.75], [0.003, 2.708, 5.743], [2.553, 6.316, 5.739], [1.284, 1.81, 5.749], [2.559, 2.711, 5.758], [-0.004, 7.234, 6.979], [0.005, 3.612, 7.004], [0.002, 0.012, 7.036], [-2.557, 3.613, 6.99], [-2.557, 7.247, 7.001], [2.562, 3.612, 7.055], [1.278, 4.511, 7.01], [3.834, 4.518, 7.016], [1.276, 8.137, 7.006], [-1.284, 4.518, 7.003], [-1.276, 8.139, 7.015], [1.285, 0.911, 7.018], [-1.271, 1.791, 8.33], [-0.004, 6.278, 8.269], [1.265, 9.048, 8.317], [1.283, 5.392, 8.329], [1.291, 1.808, 8.366], [-1.292, 5.418, 8.32], [-1.273, 9.06, 8.342], [2.548, 6.298, 8.296], [0.007, 2.696, 8.325], [0.003, 9.912, 8.317], [-2.56, 6.309, 8.323], [2.563, 2.696, 8.37], [-0.002, 7.342, 9.264], [0.006, 3.831, 9.324], [-2.547, 3.77, 9.312], [0.005, 0.039, 9.584], [-2.561, 7.407, 9.378], [2.555, 3.733, 9.649], [1.247, 4.507, 9.586], [3.836, 4.519, 9.543], [-1.296, 4.453, 9.562], [1.265, 8.024, 9.558], [-3.818, 8.083, 9.586], [-1.241, 8.02, 9.59], [-0.43, 1.688, 11.684], [0.122, 8.754, 11.758], [2.479, 2.862, 11.974], [-2.298, 4.352, 13.758], [1.005, 5.053, 13.732], [3.923, 3.324, 13.888], [-2.895, 7.662, 13.955], [0.346, 8.44, 15.764], [-0.868, 2.252, 15.782], [2.403, 2.988, 15.83], [-1.45, 5.508, 15.772], [3.95, 3.338, 17.756], [-2.345, 4.247, 17.754], [-2.913, 7.654, 17.754], [0.992, 5.046, 17.754], [0.347, 8.439, 19.74], [-0.871, 2.252, 19.728], [2.401, 2.988, 19.681], [-1.45, 5.509, 19.734]]}}], "notes_on_the_results": {"notes": ["the relaxation of cell 1 stopped before it had settled, so those values aren't a fully relaxed interface's", "the search could add or remove atoms at the chemical potentials given, as if from a reservoir, and the interface energy includes what that gained; had the two crystals been their only source, with pure elements left over, the same cells would give 3.55 J/m², or less if those elements reacted in turn"]}, "run_times": ["structure search with the learned potential PET-MAD (206 atoms): 943 s on 16 vCPUs (Intel Xeon).", "r²SCAN relaxation in our DFT code (206 atoms): 380 s on 16 vCPUs (Intel Xeon).", "r²SCAN single point in our DFT code (206 atoms): 517 s on 16 vCPUs (Intel Xeon)."]}